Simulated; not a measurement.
{"formula": "Zr2ON2", "space_group": "P1", "property": "spin–orbit splittings at the band edges", "method": {"name": "r²SCAN with spin–orbit coupling", "program": "dft", "known_error": "In our tests on 11 semiconductors with no atom heavier than tellurium, r²SCAN's split-off energies were typically 5% under the measured ones (in Carrier and Wei, arXiv:cond-mat/0403409), while its gaps are usually too narrow, and its spin splittings have had only one test against measurement (Sakano et al., arXiv:1205.3005)."}, "notes": ["The bands, and so the gap, were made self-consistent with spin–orbit coupling, with no atom moved.", "Coordinates of k are in the reciprocal axes of the conventional cell.", "The remaining notes are on the crystal's structure and ground state.", "The gap in r²SCAN is typically 20 to 30% too narrow, by our tests."], "values": {"r²SCAN_gap_without_the_coupling_eV": 2.12, "r²SCAN_gap_with_the_coupling_eV": 2.11, "valence_top_at": "near k = (0.25, 0.35, −0.27)", "conduction_bottom_at": "Γ", "valence_spin_splitting_meV": 16, "conduction_spin_splitting_meV": 0, "conduction_spin_splitting_coefficient_α_eV_Å": "under 0.05"}, "structure": {"cell": {"a": 8.777, "b": 8.786, "c": 8.788, "alpha": 109.71, "beta": 109.34, "gamma": 109.31}, "sites": [["Zr", "1a", 0, 0, 0], ["Zr", "1a", 0.004, 0.5099, 0.4992], ["Zr", "1a", 0.0351, 0.2796, 0.8207], ["Zr", "1a", 0.2225, 0.2493, 0.5355], ["Zr", "1a", 0.2473, 0.0359, 0.7747], ["Zr", "1a", 0.2605, 0.5412, 0.2873], ["Zr", "1a", 0.2934, 0.8271, 0.0347], ["Zr", "1a", 0.4725, 0.7924, 0.7537], ["Zr", "1a", 0.5028, 0.5677, 0.0658], ["Zr", "1a", 0.5109, 0.0701, 0.5654], ["Zr", "1a", 0.5504, 0.2949, 0.3203], ["Zr", "1a", 0.7196, 0.7535, 0.5402], ["Zr", "1a", 0.7482, 0.0362, 0.2739], ["Zr", "1a", 0.7692, 0.5461, 0.7876], ["Zr", "1a", 0.8046, 0.3288, 0.043], ["Zr", "1a", 0.9827, 0.7977, 0.2549], ["O", "1a", 0.2481, 0.5767, 0.0516], ["O", "1a", 0.2707, 0.5037, 0.5233], ["O", "1a", 0.2894, 0.0822, 0.0554], ["O", "1a", 0.4822, 0.3186, 0.5484], ["O", "1a", 0.5314, 0.0742, 0.8361], ["O", "1a", 0.7137, 0.5313, 0.0163], ["O", "1a", 0.7709, 0.8107, 0.3301], ["O", "1a", 0.9903, 0.2842, 0.5591], ["N", "1a", 0.0227, 0.2704, 0.0589], ["N", "1a", 0.0301, 0.5844, 0.2988], ["N", "1a", 0.0311, 0.7632, 0.0247], ["N", "1a", 0.2155, 0.769, 0.7521], ["N", "1a", 0.2292, 0.9983, 0.5159], ["N", "1a", 0.3027, 0.3142, 0.8199], ["N", "1a", 0.4821, 0.4921, 0.2687], ["N", "1a", 0.4941, 0.8111, 0.5163], ["N", "1a", 0.5171, 0.032, 0.3188], ["N", "1a", 0.5308, 0.7978, 0.016], ["N", "1a", 0.7239, 0.777, 0.799], ["N", "1a", 0.7433, 0.262, 0.2359], ["N", "1a", 0.7876, 0.2981, 0.7713], ["N", "1a", 0.7993, 0.5456, 0.5578], ["N", "1a", 0.9843, 0.0045, 0.7354], ["N", "1a", 0.9974, 0.0536, 0.2566]], "relaxed_in": "r²SCAN", "starting_structure": "a calculated one from the Materials Project"}, "ground_state": {"method": "r²SCAN", "program": "dft", "energy_above_hull_meV_per_atom": 0, "magnetic_order": "none"}, "notes_on_the_results": {"notes": ["Without the coupling, neither edge is a threefold level that lies clear of the other bands, so no split-off energy is given.", "Spins at the valence edge: the band's two branches lie 16 meV apart, with their spins roughly along [1 2 1]. The edge is a valley away from the k-points at which time reversal makes them meet, so it has no linear coefficient. Of such points the band comes nearest to the edge at the zone-boundary point k = (0.5, 0.5, −0.5), 37 meV lower, near which its branches part by 2αk, with α of 0.16 eV Å roughly along [1 0 0] and next to nothing across it.", "Spins at the conduction edge: the band's two branches lie within 1 meV of each other. Near Γ they have no splitting that is linear in k, or one with a coefficient under 0.05 eV Å. The fit gives about 0.014, which is too small to be resolved here."]}, "run_times": {"this_property": ["r²SCAN+SOC single point with band energies (40 atoms, 3×3×3 k-mesh, with a search for the band edges over many further k-points): 4.0 min on 16 vCPUs (AMD EPYC)."]}}